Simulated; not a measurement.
{"formula": "DyRh2Ge2", "space_group": "I4/mmm", "property": "surface energy and work function", "of": {"face": "(1 0 1)", "terminations": ["Rh, with Ge at 0.49 Å beneath it as cut", "Dy, with Rh at 0.95 Å beneath it as cut"]}, "method": {"name": "r²SCAN on a slab", "program": "our DFT code", "known_error": "In our r²SCAN tests, work functions were 0.2 eV too low on average and up to 0.7 (37 faces of 16 crystals), and five elements' mean surface energies within 21% of measurement; compounds' are untested."}, "notes": ["The surface stress is rough: in our test on one face of a metal, it went from 0.8 to 1.9 N/m with the mesh and the thickness.", "The cut breaks 17.6 Dy–Ge (3.16 Å), 17.6 Dy–Rh (3.29 Å), 8.8 Rh–Ge (2.44 Å) and 8.8 Rh–Rh (2.90 Å) bonds per nm², for the two new faces together.", "The slab's two sides differ, so its energy and stress are their means, and any pair of numbers is in the order of the terminations.", "The slab is bare and stoichiometric. A learned potential (PET-OMat) chose its cut and starting positions, from which r²SCAN relaxed it, with its middle held. A reconstruction may have been missed, and no other thickness was tried.", "The remaining notes are on the crystal's structure and ground state.", "Dy is calculated as trivalent, with its 4f electrons held in the core, so their moment and levels are left out. Its PAW file is pslibrary's, regenerated with an added f projector that was set by agreement with VASP."], "values": {"mean_surface_energy_J_per_m2": 1.69, "work_function_eV": [4.79, 2.85], "mean_tensile_surface_stress_averaged_over_directions_N_per_m": 1.0, "outer_atoms_move_out_from_slab_middle_A": [{"Rh": -0.26}, {"Dy": -0.28}]}, "structure": {"cell": {"a": 4.103, "c": 10.281}, "sites": [["Dy", "2a", 0, 0, 0], ["Rh", "4d", 0, 0.5, 0.25], ["Ge", "4e", 0, 0, 0.3783]], "relaxed_in": "r²SCAN", "starting_structure": "a calculated one from the Materials Project", "slab": {"atoms": 20, "thickness_A": 15.2, "surface_cell": {"a": 4.1, "b": 5.9, "gamma": 110.3}}}, "ground_state": {"method": "r²SCAN", "program": "our DFT code", "energy_above_hull_meV_per_atom": 0, "magnetic_order_without_4f_moments": "none"}, "notes_on_the_results": {"notes": ["Another cut of this face gives 1.69 J/m²."]}, "run_times": {"this_property": ["The learned potential PET-OMat, first guess at the structure, which DFT may not use (5 atoms): 7 s on 4 vCPUs (Intel Xeon).", "The learned potential PET-OMat, screening and relaxations of candidate slabs, 3 runs (at most 112 atoms): from 33 s (1 face) to 2.2 min (13 faces) on 16 vCPUs (AMD EPYC), summing to 3.4 min.", "Our DFT code, r²SCAN relaxation in a fixed cell, 5 runs (cell with vacuum): from 18 s (15 atoms, 81 k-points, 5 steps) to 64 s (20 atoms, 81 k-points, 5 steps) on 16 vCPUs, summing to 3.2 min.", "Our DFT code, r²SCAN single point, 4 runs: from 66 s (5 atoms, 2,548 k-points) to 2.1 min (5 atoms, 2,450 k-points) on 4 vCPUs (Intel Xeon), summing to 6.4 min.", "Our DFT code, r²SCAN single point, 6 runs: from 28 s (10 atoms, 1,300 k-points) to 87 s (20 atoms, 196 k-points, cell with vacuum) on 16 vCPUs, summing to 5.0 min.", "Together these used 3.5 vCPU-hours.", "These runs were for 5 cuts of its faces together."]}}